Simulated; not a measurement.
{"formula": "Li2CaTa2O7", "space_group": "Pnma", "property": "Bader charges", "method": {"name": "r²SCAN, with Bader's analysis of the density", "program": "our DFT code", "known_error": "In our tests on over 100 crystals, our DFT code's and VASP's mean charges of an element differed by 0.01 e in the median, and by about 0.3 e at most, in perchlorates, where our DFT code's match a calculation with all the electrons."}, "notes": ["Sites are numbered by element in the order of the structure's list, and are given only where an element's atoms differ by 0.05 e or more.", "A Bader charge is not an oxidation state: in a salt it's usually smaller, and in an alloy it also counts how the atoms share the space.", "Our own script averages the atoms' charges, and gives any maximum of the density on a bond between two like atoms of a non-metal or metalloid to those atoms.", "The values leave out spin–orbit coupling.", "The remaining notes are on the crystal's structure and ground state.", "In a wide-gap oxide of Ti, V, Nb, Ta, Mo or W, the gap in r²SCAN is typically 0 to 15% below the measured edge of absorption, by our tests."], "structure": {"cell": {"a": 5.516, "b": 18.186, "c": 5.446}, "sites": [["Li", "8d", 0.0101, 0.0122, 0.2478], ["Ca", "4c", 0.2044, 0.25, 0.9985], ["Ta", "8d", 0.2399, 0.1375, 0.5013], ["O", "4c", 0.2713, 0.25, 0.4204], ["O", "8d", 0.0309, 0.665, 0.2824], ["O", "8d", 0.0423, 0.1311, 0.2073], ["O", "8d", 0.2425, 0.0361, 0.5496]], "relaxed_in": "r²SCAN", "starting_structure": "a calculated one from the Materials Project"}, "values": {"mean_charges_e": {"Li": 0.9, "Ca": 1.61, "Ta": 3.02, "O": -1.35}, "charges_of_unlike_sites_e": {"O1": -1.4, "O2": -1.34, "O3": -1.33, "O4": -1.36}, "mean_basin_volumes_Å3": {"Li": 3.1, "Ca": 11.3, "Ta": 9.0, "O": 14.4}}, "ground_state": {"method": "r²SCAN", "program": "our DFT code", "energy_above_hull_meV_per_atom": 0, "magnetic_order": "none"}, "run_times": {"this_property": ["Our DFT code, r²SCAN single point with Bader charges (48 atoms, 72 k-points): 32 s on 16 vCPUs (AMD EPYC)."]}}